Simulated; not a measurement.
{"formula": "LaPO4", "space_group": "P2_1/c", "property": "the elastic constants, and the bulk, shear and Young's moduli, in HSE06", "method": {"name": "small strains in HSE06, starting from the crystal as relaxed in HSE06", "program": "dft", "run_in": "HSE06", "as_run": ["The DFT code strained the relaxed crystal in HSE06. Its stresses are corrected for a coarse k-mesh by runs of r²SCAN."], "by_quantity": ["bulk modulus: HSE06, Hill's mean"], "in_general": "The crystal is relaxed in HSE06, with D3 dispersion if its ground state is in HSE06+D3 or has layers, chains or molecules, and strained slightly along each independent direction, in its magnetic order. Each cell's atoms are relaxed on a coarse k-mesh, and r²SCAN's change of stress on a fine one corrects for that, except in magnetic, correlated or nearly gapless insulators. The moduli are Hill's means at 0 K. The DFT code relaxes the crystal and each strained cell's atoms, and gives the stresses. Our own scripts combine them and fit the constants."}, "notes": ["The DFT code strained the relaxed crystal in HSE06. Its stresses are corrected for a coarse k-mesh by runs of r²SCAN."], "values": {"bulk_modulus_in_HSE06_in_GPa": 111, "shear_modulus_in_HSE06_in_GPa": 52, "Young's_modulus_in_HSE06_in_GPa": 135}, "structure": {"cell": {"a": 6.497, "b": 7.103, "c": 8.273, "beta": 126.01}, "sites": [["La", "4e", 0.1862, 0.159, 0.2848], ["P", "4e", 0.306, 0.6621, 0.1954], ["O", "4e", 0.1164, 0.6715, 0.6189], ["O", "4e", 0.1924, 0.5071, 0.2501], ["O", "4e", 0.3317, 0.6042, 0.0289], ["O", "4e", 0.4223, 0.2136, 0.1298]], "relaxed_in": "HSE06", "starting_structure": "a measured one from the Crystallography Open Database"}, "notes_on_the_results": {"notes": ["Elastic constants in GPa (atoms relaxed under strains of about 1%, x along a and y in the plane of a and b): C₁₁ = 245, C₁₂ = 73.4, C₁₃ = 71.6, C₂₂ = 194, C₂₃ = 68.2, C₃₃ = 167, C₄₄ = 47.0, C₅₅ = 46.1, C₆₆ = 47.3, C₁₅ = −3.2, C₂₅ = −16.2, C₃₅ = −15.5, C₄₆ = −11.0.", "A polycrystal, by Hill's mean: bulk modulus 111 GPa, shear modulus 52.2 GPa, Young's modulus 135 GPa, Poisson's ratio 0.30.", "Held at the hybrid's lattice and not its own, and with its atoms relaxed, r²SCAN gives a bulk modulus of 116 GPa and a shear modulus of 53.6 GPa."]}, "run_times": {"this_calculation": ["r²SCAN relaxation in a fixed cell for the elastic constants, 9 runs (24 atoms, 60 k-points): from 27 s to 3.1 min (both of those: 6 steps) on 16 vCPUs, summing to 9.5 min.", "HSE06 relaxation in a fixed cell for the elastic constants, 8 runs (24 atoms, 12 k-points): from 1.9 min (5 steps) to 14 min (4 steps) on 16 vCPUs (Intel Xeon), summing to 39 min.", "r²SCAN single point for the elastic constants, 12 runs (24 atoms): from 6 s (12 k-points) to 33 s (60 k-points) on 4 vCPUs, summing to 3.2 min.", "r²SCAN single point for the elastic constants, 4 runs (24 atoms, 60 k-points): 7 to 29 s each on 16 vCPUs (Intel Xeon), summing to 52 s.", "Together these used 13 vCPU-hours."]}}